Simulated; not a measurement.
{"formula": "Ho3TaO7", "space_group": "C222_1", "property": "electronic permittivity and Born charges", "method": {"name": "HSE06 perturbation theory, with the ions held, on the structure from r²SCAN", "program": "our DFT code", "known_error": "In our tests of HSE06 on 19 crystals without moments, the electronic permittivity was typically 2% from the measured one, and at worst 35% too low, but no tested crystal had 4f in the core."}, "notes": ["The indices and the reflectance, at normal incidence, hold well below the gap and above the vibrations, and the polarisability is by Clausius and Mossotti's relation. A single permittivity is a mean over directions, and the single index and the reflectance follow from the mean electronic permittivity. The principal indices are listed lowest first, and the birefringence is their spread.", "Tensors have x along a and y in the plane of a and b, and a Born tensor is that of the atom at its site's listed position, with a row for each direction of the field. An element's sites are numbered in the structure's order.", "The structure's stability wasn't tested in HSE06.", "The values leave out spin–orbit coupling.", "The remaining notes are on the crystal's structure and ground state.", "Ho is calculated as trivalent, with its 4f electrons held in the core, so their moment and levels are left out. Its PAW file is pslibrary's, regenerated with an added f projector that was set by agreement with VASP.", "The gap in r²SCAN is usually too narrow, but the 4f levels that are left out, above all Pr's and Tb's, can really lie inside a wide gap, and make the real one narrower still.", "The ground state's values with spin–orbit coupling are our DFT code's without it, plus the changes that VASP finds in r²SCAN, since our DFT code can't add it with our PAW files that hold 4f electrons in the core."], "caution": "Some of these results are doubtful; see the notes after them.", "values": {"electronic_permittivity": 3.98, "refractive_index": 1.99, "principal_refractive_indices": [1.968, 2.006, 2.01], "birefringence": 0.042, "reflectance_below_the_gap": 0.11, "electronic_polarisability_Å3_per_formula_unit": 17.1, "electronic_permittivity_tensor": [[4.02, 0, 0], [0, 4.04, 0], [0, 0, 3.87]], "born_charges_e": [{"site": "Ho1", "mean": 3.75, "tensor": [[3.7, 0, 0], [0, 3.52, -0.04], [0, -0.01, 4.03]]}, {"site": "Ho2", "mean": 3.95, "tensor": [[3.83, -0.08, -0.22], [0.13, 4.27, 0.01], [-0.1, -0.06, 3.74]]}, {"site": "Ta", "mean": 6.56, "tensor": [[6.84, 0, 0], [0, 6.52, 0.43], [0, 1.05, 6.33]]}, {"site": "O1", "mean": -2.55, "tensor": [[-2.79, 0, 0.14], [0, -2.41, 0], [0.19, 0, -2.45]]}, {"site": "O2", "mean": -2.72, "tensor": [[-1.64, 0, 0.04], [0, -2.08, 0], [0.03, 0, -4.45]]}, {"site": "O3", "mean": -2.58, "tensor": [[-2.79, 0, 0.21], [0, -2.71, 0], [0.16, 0, -2.24]]}, {"site": "O4", "mean": -2.57, "tensor": [[-2.59, 1.32, -0.28], [1.27, -2.94, 0.29], [-0.33, 0.37, -2.2]]}, {"site": "O5", "mean": -2.6, "tensor": [[-2.9, 0.8, 0.09], [0.77, -2.75, -0.13], [0.26, -0.31, -2.16]]}]}, "structure": {"cell": {"a": 7.48, "b": 10.425, "c": 7.38}, "sites": [["Ho", "4a", 0.0354, 0, 0], ["Ho", "8c", 0.2322, 0.2679, 0.759], ["Ta", "4a", 0.5019, 0, 0], ["O", "4b", 0, 0.1292, 0.25], ["O", "4b", 0, 0.5699, 0.25], ["O", "4b", 0, 0.8607, 0.25], ["O", "8c", 0.1797, 0.371, 0.0448], ["O", "8c", 0.2063, 0.377, 0.4757]], "relaxed_in": "r²SCAN", "starting_structure": "a calculated one from the Materials Project"}, "ground_state": {"method": "r²SCAN", "program": "our DFT code", "energy_above_hull_meV_per_atom": 0, "magnetic_order_without_4f_moments": "none"}, "notes_on_the_results": {"notes": ["The field's k-mesh was a little too coarse. So HSE06's response is corrected by two thirds of the change that r²SCAN shows from that mesh to a converged one, since HSE06's electronic permittivity changed by about that share in our tests. Uncorrected, the mean electronic permittivity is 3.91."]}, "run_times": {"this_property": ["Our DFT code, HSE06 single point (22 atoms, 8 k-points): 48 s on 16 vCPUs (AMD EPYC).", "Our DFT code, HSE06 DFPT permittivity and Born charges with their ground state (22 atoms, 8 k-points): 6.6 min on 16 vCPUs (AMD EPYC).", "Our DFT code, r²SCAN DFPT permittivity and Born charges with their ground state (22 atoms, 8 k-points): 1.8 min on 4 vCPUs (AMD EPYC).", "Our DFT code, r²SCAN DFPT permittivity and Born charges with their ground state (22 atoms, 36 k-points, 144-point k-mesh for the field's response in a reduced basis): 2.6 min on 16 vCPUs (AMD EPYC).", "Together these used 2.8 vCPU-hours."]}}